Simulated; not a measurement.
{"material": "amorphous SiO₂/largely crystalline HfO₂ with an oxide layer of 50% Sm and 50% V", "family": "dipole layers between amorphous silica and largely crystalline hafnia", "design": {"dopant": "Sm", "codopant": "V", "share": 50}, "added_cations_1e14_per_cm2": {"Sm": 3.63, "V": 3.63}, "method": "Learned potentials made this structure. NEP89 quenched the two films, and PET-MAD relaxed them, and then, with every mass set to 25 u, melted the middle of the stack at 5000 K, held it at 3200 K for 4.5 ps, cooled it to 1400 K in 9 ps and then to 100 K, and relaxed it. r²SCAN in our DFT code at 500 eV (PAW, Γ point, dipole correction) then relaxed it for up to 12 steps, towards 0.12 eV/Å. Atoms tagged 0 stayed where the potentials put them, and those tagged 2 moved as one body. The undoped stacks' and crystalline oxides' values were calculated beforehand in our DFT code, with the same PAW files. A threshold shift is the vacuum step of a blank, which is the same stack with a layer of HfO₂, less this stack's. The learned potential is poor for open 4f shells, so it melted Y in place of Sm, and only the DFT relaxation tells the two apart. There Sm is trivalent, with its 4f electrons held in the core, so their levels are left out of the gap.", "check_against_measurements": "This method missed its check: for six elements, differences between mean shifts were 0.32 V off, where 0.25 was allowed and predicting no change gives 0.44. That supports a large change's direction, and not its size. The other quantities are unchecked. No measured shift was compared for Sm. No measured shift was compared for V.", "limits": "There is no silicon channel, gate metal or fixed charge, and the layer was put at the interface by hand. The potentials have no explicit long-range electrostatics. PET-MAD's energies favour large dipoles more than r²SCAN's do, so it probably exaggerates differences between layers. The slab's free faces can set its gap. The melt's height is fixed by an assumed volume for each oxide, which the added thickness mostly repeats.", "note": "This is one small glass. Its step scatters from glass to glass by 0.6 to 1.2 V, depending on the layer, so only the mean of many is a prediction. A state's shares are as our DFT code divides it among the atoms, and another division would give other shares.", "caution": "Some of these results are doubtful; see the notes after them.", "zero_of_the_shifts": "The blank only adds HfO₂ to HfO₂, which should shift nothing, yet its vacuum step lies 0.26 ± 0.05 V from that of the stack with no layer, for an unknown cause. So the zero of these shifts is unsure by about that much, and those from the blank were mostly more negative than the measured ones. This layer's mean shift is negative from the blank and positive from the stack with no layer, so the calculation doesn't show which way it moves a threshold.", "threshold_shift_of_all_cells_V": {"mean": -0.241, "standard_error": 0.066, "cells": 127, "mean_from_the_stack_with_no_layer": 0.026}, "r2SCAN": {"vacuum_step_hafnia_less_silica_eV": -2.33, "slab_gap_eV": 1.526, "highest_filled_state_shares": {"Si": 0.05, "O": 0.94, "Hf": 0.0, "V": 0.0, "Sm": 0.01}, "lowest_empty_state_shares": {"Si": 0.0, "O": 0.23, "Hf": 0.03, "V": 0.73, "Sm": 0.0}, "threshold_shift_V": -0.072, "largest_force_left_eV_per_angstrom": 0.116, "dopants": {"Sm": {"effective_coordination_number": 6.02, "oxygen_bond_angstrom": 2.368, "share_of_its_oxygens_on_Si": 0.23, "share_of_its_oxygens_on_Hf": 0.64}, "V": {"effective_coordination_number": 4.39, "oxygen_bond_angstrom": 1.765, "share_of_its_oxygens_on_Si": 0.16, "share_of_its_oxygens_on_Hf": 0.63}}, "Si_O_Si_bridges": 45, "oxygens_on_one_Si": 6, "O_O_bonds": 0}, "structure_from_the_learned_potentials": {"cell_angstrom": [10.5, 10.5, 30.0], "elements": "Si O O O O O Si Si Si O O Si O O O O Si O Si O O Si Si O O O Si O O Si O O Si Si O Si O Si O O Si Si Si O O O O O Si O O O O O O O O O Si O O O Si O Si O Si O O O Si O Hf Hf Hf O O O O O O O O O O O O Hf Hf Hf O O Hf Hf Hf O Hf Hf O Hf Hf O O O O O Hf O O O Hf Hf O Hf O O O Hf O Hf O O O O O O O O Hf O O O O O O Hf Hf Hf O Hf O O O O V O Sm O O Sm O Sm O O V O O O Sm V O O O O V O O O", "tags": "111000101110100101011000000101000111100011001001010100101011011010010101222211222112211111121122212121211122111121112212211112222212212122211122111111111111111111111111", "positions_angstrom": [[10.285, 6.096, 11.018], [9.232, 5.409, 9.982], [5.706, 9.994, 12.463], [1.648, 9.165, 5.774], [3.771, 7.743, 5.396], [7.476, 1.032, 6.037], [4.547, 0.454, 11.823], [8.667, 5.42, 8.45], [1.066, 2.445, 13.222], [2.401, 10.05, 15.425], [6.411, 3.892, 11.132], [5.131, 8.196, 6.183], [9.913, 9.261, 12.343], [7.151, 5.95, 8.33], [3.136, 3.356, 7.34], [5.332, 7.341, 11.764], [9.757, 3.975, 6.428], [0.83, 5.061, 11.652], [4.71, 3.02, 7.312], [4.521, 10.496, 10.245], [2.007, 4.174, 9.575], [0.182, 9.459, 6.39], [2.316, 7.725, 6.092], [6.136, 0.165, 8.059], [9.752, 8.157, 6.053], [8.655, 4.036, 7.616], [6.038, 0.501, 6.5], [1.808, 9.5, 11.254], [9.465, 2.635, 5.623], [2.181, 4.334, 11.181], [4.958, 1.707, 6.374], [1.26, 6.576, 5.673], [10.224, 6.617, 6.238], [2.154, 7.942, 11.037], [4.715, 5.574, 13.604], [5.829, 2.638, 10.371], [9.491, 7.885, 14.566], [5.891, 5.716, 7.342], [1.317, 1.88, 8.641], [0.708, 3.971, 7.145], [6.076, 10.454, 9.637], [4.139, 6.364, 12.347], [0.189, 0.71, 8.8], [9.818, 6.382, 7.809], [7.534, 8.283, 12.787], [0.458, 9.828, 7.966], [9.933, 0.17, 5.674], [6.788, 1.312, 10.208], [9.016, 1.282, 6.391], [2.144, 3.0, 12.102], [6.062, 6.858, 6.167], [10.36, 0.438, 10.336], [9.345, 1.273, 8.011], [4.539, 5.926, 8.233], [3.379, 7.736, 9.989], [2.402, 7.455, 7.703], [9.438, 6.666, 12.249], [9.585, 5.311, 5.5], [0.458, 10.291, 11.7], [3.568, 5.158, 11.343], [4.741, 8.423, 7.754], [2.793, 7.337, 12.423], [9.1, 8.042, 12.999], [5.104, 2.772, 8.856], [6.315, 8.622, 11.811], [5.697, 9.625, 5.677], [1.774, 3.389, 8.21], [0.786, 7.266, 10.455], [5.662, 4.224, 6.742], [0.738, 0.919, 12.788], [3.788, 7.325, 8.51], [6.724, 9.091, 10.272], [4.413, 4.576, 24.164], [7.913, 9.828, 24.182], [6.163, 1.911, 23.067], [7.913, 0.796, 22.79], [6.085, 9.94, 20.88], [10.112, 3.229, 13.139], [6.165, 8.534, 24.551], [4.414, 3.322, 22.579], [7.917, 8.577, 22.597], [2.588, 1.424, 17.278], [4.787, 2.208, 18.744], [6.161, 5.723, 24.597], [6.16, 0.477, 24.603], [3.426, 0.252, 12.971], [4.991, 9.736, 18.564], [1.8, 10.062, 17.436], [4.326, 3.47, 20.396], [5.032, 8.263, 17.105], [6.099, 7.404, 20.948], [4.413, 0.795, 22.782], [9.416, 0.791, 19.27], [0.993, 3.613, 20.48], [4.412, 9.83, 24.179], [0.913, 0.796, 22.783], [0.913, 4.577, 24.169], [7.899, 8.661, 20.49], [4.415, 8.575, 22.596], [4.157, 2.775, 16.867], [7.912, 4.575, 24.168], [7.736, 4.768, 14.164], [2.663, 0.48, 24.6], [5.676, 3.647, 15.9], [9.762, 2.122, 20.8], [2.102, 9.644, 19.389], [2.665, 7.165, 23.076], [9.66, 3.284, 24.542], [6.209, 4.828, 20.761], [9.585, 7.32, 20.903], [4.474, 8.658, 20.436], [0.937, 8.402, 20.444], [9.666, 8.536, 24.553], [7.888, 3.522, 20.435], [7.81, 2.054, 19.012], [4.86, 4.792, 18.79], [7.914, 6.051, 22.784], [9.662, 1.914, 23.071], [6.023, 6.522, 17.172], [9.664, 7.167, 23.077], [2.665, 5.724, 24.597], [2.627, 2.301, 20.881], [7.682, 4.744, 18.744], [9.583, 4.665, 20.708], [2.747, 7.621, 21.004], [2.664, 3.284, 24.535], [0.908, 3.323, 22.585], [9.664, 0.479, 24.604], [2.663, 1.913, 23.066], [7.912, 3.324, 22.582], [4.657, 7.178, 19.092], [9.663, 5.724, 24.597], [0.915, 6.048, 22.783], [9.179, 3.323, 15.89], [0.913, 8.574, 22.595], [9.542, 5.975, 19.125], [0.913, 9.83, 24.178], [6.164, 7.166, 23.076], [6.162, 3.282, 24.536], [6.163, 0.776, 19.374], [2.662, 4.744, 20.255], [0.403, 4.176, 18.617], [4.414, 6.049, 22.778], [2.663, 8.536, 24.549], [3.847, 10.408, 14.688], [4.416, 1.366, 15.317], [7.322, 4.929, 16.442], [7.797, 10.057, 18.975], [2.766, 4.179, 16.997], [0.882, 2.883, 16.741], [0.843, 6.923, 19.059], [2.789, 5.961, 18.327], [7.58, 2.233, 13.801], [9.812, 9.748, 20.465], [6.123, 5.98, 19.385], [6.116, 2.201, 20.941], [9.265, 6.383, 17.038], [0.191, 0.976, 17.834], [5.828, 3.742, 13.322], [9.29, 8.021, 16.316], [7.722, 7.114, 19.199], [1.56, 2.581, 14.726], [7.834, 8.674, 16.568], [4.918, 9.179, 15.3], [8.728, 3.34, 14.21], [3.09, 8.025, 17.212], [0.072, 8.949, 17.033], [4.841, 2.069, 11.689]]}, "structure_after_r2SCAN": {"cell_angstrom": [10.5, 10.5, 30.0], "elements": "Si O O O O O Si Si Si O O Si O O O O Si O Si O O Si Si O O O Si O O Si O O Si Si O Si O Si O O Si Si Si O O O O O Si O O O O O O O O O Si O O O Si O Si O Si O O O Si O Hf Hf Hf O O O O O O O O O O O O Hf Hf Hf O O Hf Hf Hf O Hf Hf O Hf Hf O O O O O Hf O O O Hf Hf O Hf O O O Hf O Hf O O O O O O O O Hf O O O O O O Hf Hf Hf O Hf O O O O V O Sm O O Sm O Sm O O V O O O Sm V O O O O V O O O", "tags": "111000101110100101011000000101000111100011001001010100101011011010010101222211222112211111121122212121211122111121112212211112222212212122211122111111111111111111111111", "positions_angstrom": [[10.208, 6.045, 11.024], [9.197, 5.333, 9.982], [5.45, 9.902, 12.364], [1.648, 9.165, 5.774], [3.771, 7.743, 5.396], [7.476, 1.032, 6.037], [4.355, 0.381, 11.653], [8.667, 5.42, 8.45], [0.692, 2.405, 13.017], [1.959, 10.337, 15.17], [6.279, 3.803, 11.184], [5.131, 8.196, 6.183], [9.645, 9.219, 12.091], [7.151, 5.95, 8.33], [3.136, 3.356, 7.34], [5.147, 7.241, 11.762], [9.757, 3.975, 6.428], [0.769, 5.056, 11.711], [4.71, 3.02, 7.312], [4.385, 10.413, 10.091], [1.995, 4.238, 9.558], [0.182, 9.459, 6.39], [2.316, 7.725, 6.092], [6.136, 0.165, 8.059], [9.752, 8.157, 6.053], [8.655, 4.036, 7.616], [6.038, 0.501, 6.5], [1.626, 9.437, 11.196], [9.465, 2.635, 5.623], [2.052, 4.251, 11.176], [4.958, 1.707, 6.374], [1.26, 6.576, 5.673], [10.224, 6.617, 6.238], [2.028, 7.893, 10.975], [4.497, 5.727, 13.808], [5.751, 2.571, 10.364], [9.362, 8.047, 14.426], [5.891, 5.716, 7.342], [1.317, 1.88, 8.641], [0.708, 3.971, 7.145], [5.984, 10.38, 9.605], [3.951, 6.348, 12.452], [0.189, 0.71, 8.8], [9.818, 6.382, 7.809], [7.329, 8.207, 12.751], [0.458, 9.828, 7.966], [9.933, 0.17, 5.674], [6.666, 1.205, 10.28], [9.016, 1.282, 6.391], [1.808, 2.808, 11.864], [6.062, 6.858, 6.167], [10.292, 0.512, 10.321], [9.345, 1.273, 8.011], [4.539, 5.926, 8.233], [3.302, 7.682, 9.991], [2.402, 7.455, 7.703], [9.328, 6.626, 12.235], [9.585, 5.311, 5.5], [0.285, 10.244, 11.641], [3.47, 4.95, 11.618], [4.741, 8.423, 7.754], [2.6, 7.288, 12.387], [8.912, 8.036, 12.865], [5.104, 2.772, 8.856], [6.112, 8.534, 11.76], [5.697, 9.625, 5.677], [1.774, 3.389, 8.21], [0.683, 7.19, 10.395], [5.662, 4.224, 6.742], [0.48, 0.802, 12.823], [3.788, 7.325, 8.51], [6.57, 8.985, 10.237], [3.974, 4.906, 23.894], [7.474, 10.159, 23.912], [5.723, 2.242, 22.797], [7.474, 1.127, 22.52], [5.601, 10.264, 20.608], [9.701, 3.096, 12.837], [5.725, 8.864, 24.281], [3.975, 3.653, 22.309], [7.477, 8.908, 22.327], [2.306, 1.599, 17.029], [4.361, 2.536, 18.53], [5.721, 6.054, 24.327], [5.72, 0.808, 24.333], [3.154, 0.238, 12.735], [4.601, 10.104, 18.248], [1.512, 10.278, 17.226], [3.904, 3.796, 20.145], [4.66, 8.599, 16.885], [5.66, 7.72, 20.659], [3.974, 1.126, 22.512], [9.006, 1.095, 19.017], [0.578, 3.915, 20.225], [3.973, 10.16, 23.909], [0.473, 1.127, 22.513], [0.473, 4.908, 23.9], [7.444, 8.973, 20.227], [3.976, 8.906, 22.326], [3.768, 2.999, 16.615], [7.472, 4.906, 23.898], [7.36, 4.773, 13.824], [2.223, 0.81, 24.33], [5.405, 3.769, 15.82], [9.339, 2.429, 20.537], [1.928, 9.887, 19.241], [2.225, 7.496, 22.806], [9.22, 3.614, 24.273], [5.824, 5.17, 20.493], [9.153, 7.647, 20.653], [3.922, 9.05, 20.142], [0.527, 8.729, 20.2], [9.226, 8.866, 24.283], [7.468, 3.842, 20.163], [7.404, 2.37, 18.746], [4.416, 5.157, 18.589], [7.474, 6.382, 22.514], [9.223, 2.245, 22.801], [5.611, 6.826, 17.016], [9.225, 7.497, 22.808], [2.225, 6.055, 24.327], [2.202, 2.603, 20.61], [7.306, 5.07, 18.5], [9.175, 4.972, 20.464], [2.309, 7.875, 20.761], [2.225, 3.615, 24.265], [0.469, 3.654, 22.315], [9.225, 0.81, 24.334], [2.224, 2.243, 22.796], [7.473, 3.654, 22.312], [4.217, 7.569, 18.822], [9.223, 6.055, 24.327], [0.475, 6.379, 22.513], [8.818, 3.518, 15.602], [0.474, 8.905, 22.326], [9.127, 6.297, 18.913], [0.474, 10.161, 23.908], [5.724, 7.497, 22.806], [5.722, 3.612, 24.266], [5.753, 1.106, 19.125], [2.235, 5.049, 20.036], [0.053, 4.577, 18.37], [3.975, 6.379, 22.509], [2.224, 8.867, 24.28], [3.412, 10.736, 14.468], [3.956, 1.829, 14.831], [6.972, 5.251, 16.107], [7.378, 10.364, 18.738], [2.417, 4.408, 16.718], [0.466, 3.138, 16.491], [0.401, 7.295, 18.82], [2.319, 6.256, 18.03], [7.179, 2.199, 13.775], [9.427, 10.067, 20.193], [5.686, 6.347, 19.126], [5.703, 2.535, 20.686], [8.952, 6.673, 16.827], [-0.104, 1.245, 17.7], [5.299, 3.63, 13.287], [8.994, 8.296, 16.121], [7.313, 7.459, 18.928], [1.214, 2.779, 14.468], [7.495, 8.894, 16.258], [4.544, 9.624, 15.151], [8.332, 3.358, 13.938], [2.692, 8.434, 16.946], [-0.29, 9.252, 16.912], [4.614, 1.994, 11.542]]}, "notes_on_the_results": {"known_limit": "Where our DFT code holds a lanthanide's 4f shell in the core, it uses pslibrary's PAW files with an added f projector. That projector was set by agreement with VASP, so a repeat in VASP isn't wholly independent. "}, "run_times": ["melt and quench of 2 cells with the learned potential PET-MAD, 64 runs (168 atoms): 2,203 to 5,305 s each on 4 vCPUs (AMD EPYC, Intel Xeon).", "r²SCAN relaxation in our DFT code, 128 runs (168 atoms): 153 to 782 s each on 16 vCPUs (AMD EPYC, Intel Xeon).", "HSE06 single point in our DFT code, 4 runs (168 atoms): 536 to 917 s each on 16 vCPUs (AMD EPYC)."]}